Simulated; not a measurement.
{"formula": "Ba3CaPa2N6", "space_group": "C2/m", "property": "effective masses", "method": {"name": "r²SCAN without spin–orbit coupling or phonons, as the bare bands' conductivity masses, averaged over each edge's carriers at 300 K", "program": "The DFT code and BoltzTraP2 26.3.1", "known_error": "We have no test on f bands, whose masses depend strongly on the functional."}, "notes": ["A carrier's mass is the harmonic mean over directions.", "The distance to the next band is the least at one k-point, among the states within 0.1 eV of the edge.", "In reality an actinide's 5f bands are much changed by spin–orbit coupling and by correlation, which are left out, so the figures for any edge that is made of them are only a rough guide.", "Coordinates of k are in the reciprocal axes of the conventional cell.", "The remaining notes are on the crystal's structure and ground state.", "Few compounds of Pa have been made, so a missing competing phase is likelier than usual.", "The ground state's two gaps alone don't show whether spin–orbit coupling has inverted the bands.", "With spin–orbit coupling a gap in r²SCAN is usually too narrow, unless the bands are inverted, so it needn't be nearer the real one than the gap without."], "caution": "Some of these results are doubtful; see the notes after them.", "values": {"electron_mass_mₑ": 0.48, "electron_masses_by_direction_mₑ": {"along b": 0.33, "at 2° from c": 0.4, "at 2° from the normal to the bc plane": 1.4}, "electron_density_of_states_mass_mₑ": 0.55, "effective_density_of_conduction_states_at_300_K_per_cm3": 1e+19, "conduction_bottom_at": "zone-boundary point k = (1, 0, 0)", "distance_to_the_next_conduction_band_eV": 0.83, "hole_mass_mₑ": 1.1, "hole_masses_by_direction_mₑ": {"at 3° from a": 0.44, "along b": 4.4, "at 3° from the normal to the ab plane": 6.6}, "hole_density_of_states_mass_mₑ": 1.9, "effective_density_of_valence_states_at_300_K_per_cm3": 6.8e+19, "valence_top_at": "zone-boundary point k = (1, 0, 0)", "distance_to_the_next_valence_band_eV": 0.25}, "structure": {"cell": {"a": 16.408, "b": 3.691, "c": 7.594, "beta": 106.99}, "sites": [["Ba", "2a", 0, 0, 0], ["Ba", "4i", 0.3413, 0, 0.6688], ["Ca", "2c", 0, 0, 0.5], ["Pa", "4i", 0.3329, 0, 0.1747], ["N", "4i", 0.169, 0, 0.6242], ["N", "4i", 0.1853, 0, 0.0432], ["N", "4i", 0.4704, 0, 0.2495]], "relaxed_in": "r²SCAN", "starting_structure": "a calculated one from the Alexandria database"}, "ground_state": {"method": "r²SCAN", "program": "dft", "energy_above_hull_meV_per_atom": 27, "magnetic_order": "none"}, "notes_on_the_results": {"notes": ["The gap of these bands, 0.29 eV, is well under HSE06's with spin–orbit coupling, 0.82, so their edges may be other states than the real ones, or have other shapes.", "The remaining notes are on the crystal's structure and ground state.", "In r²SCAN, a gap as narrow as this crystal's is often half the real one, or less."]}, "run_times": {"this_property": ["r²SCAN single point with band energies, 5 runs (12 atoms, 108 k-points): from 12 s (bands at 85 k-points) to 26 s (bands at 320 k-points) on 16 vCPUs (Intel Xeon), summing to 88 s.", "BoltzTraP2, band interpolation and Boltzmann transport (12 atoms, 4 bands, 569 irreducible k-points): 12 s on 4 vCPUs (AMD EPYC).", "Together these used 24 vCPU-minutes."]}}